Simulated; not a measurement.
{"formula": "Au3In2", "space_group": "P-3m1", "property": "optical response and colour of a metal", "method": {"name": "r²SCAN", "program": "dft", "known_error": "In our tests on 21 metals, its reflectance near 633 nm missed the measured one by 4 percentage points in the median, but by 19 to 28 in copper, TiN and AuAl₂, and in an earlier test by 38 in VN."}, "notes": ["The spectrum is that of independent particles, without local fields or spin–orbit coupling. The free electrons' damping isn't calculated, but taken as 0.1 eV. The transitions between bands are smeared by 0.1 eV, and their lifetimes, which would smooth peaks and dips, are left out.", "A reflectance is a flat surface's at normal incidence, and the colour is that of its mirror reflection in daylight. They and ε are means over polarisations. The film is free-standing and has that mean ε, and the sunlight is AM1.5G. The sphere is far smaller than the wavelength, and a value for a range is a mean over photon energy. The dip is the lowest clear local minimum from 390 to 750 nm, and its place is only rough.", "r²SCAN puts the filled d bands of Au too high, so any transitions from them begin too low, in a true metal by some tenths of an eV.", "The lowest plasmon is taken as the first energy at which ε₁ rises through zero with an ε₂ under 2, or under 5 if that zero is sharp. The strongest peak of energy loss can lie far higher. Over 8 eV ε₁ often grazes zero, so the plasmon can be many eV wide, and another zero could have counted. Its energy hasn't been tested against measurement.", "The remaining notes are on the crystal's structure and ground state.", "A crystal with this formula and space group has been made, but this one began from another, predicted structure, and needn't have the same arrangement of atoms."], "caution": "The crystal's structure or ground state is in some doubt; see the notes after the results.", "values": {"unscreened_plasma_energy_of_free_electrons_eV": 6.93, "least_unscreened_plasma_energy_over_polarisations_eV": 6.36, "polarisation_of_plasmon_and_onset": "across c", "lowest_plasmon_eV": 10.2, "interband_onset_eV": null, "reflectance_percent": {"450 nm": 74, "550 nm": 70, "633 nm": 73, "650 nm": 74}, "permittivity_at_633_nm": {"ε1": -17, "ε2": 19}, "dip_in_reflectance": {"wavelength_nm": 520, "reflectance_percent": 69}, "interband_ε2": {"0.5 eV": 64, "0.75 eV": 51, "1 eV": 31, "1.25 eV": 37, "1.5 eV": 33, "2 eV": 17, "3 eV": 7.5, "5 eV": 3.6}, "plasmonic_quality_−ε1/ε2_at_633_nm": 0.93, "colour_CIELAB": {"L*": 87, "a*": 3, "b*": -2, "C*": 3}, "sunlight_absorbed_by_an_opaque_piece_percent": 24, "daylight_through_a_10_nm_film_percent": 22, "width_of_hyperbolic_range_eV": 0.0, "absorption_of_a_small_sphere_in_water_um2_per_um3": {"400 to 700 nm": 13, "700 to 1350 nm": 3.0}, "mean_interband_ε2_from_800_to_2500_nm": 42}, "structure": {"cell": {"a": 4.62, "c": 5.735}, "sites": [["Au", "1a", 0, 0, 0], ["Au", "2d", "1/3", "2/3", 0.194], ["In", "2d", "1/3", "2/3", 0.6787]], "relaxed_in": "r²SCAN", "starting_structure": "a calculated one from the Materials Project"}, "ground_state": {"method": "r²SCAN", "program": "dft", "energy_above_hull_meV_per_atom": 7, "magnetic_order": "none"}, "notes_on_the_results": {"notes": ["The free electrons' plasma energy is 6.93 eV (7.2 across c and 6.4 along c). The plasmon is given for light polarised across c, where the crystal conducts best. With the transitions between bands, the lowest plasmon lies at 10.20 eV, where that polarisation's ε₁ rises through zero and ε₂, with the free electrons' part, is 1.7.", "For light polarised across c, the ε₂ of the transitions between bands is already over 1 at 0.3 eV, the lowest energy that is looked at, so no onset is given. A clear window, in which it stays under 1 just above the plasmon, is looked for only where the plasmon lies under 5 eV.", "At 633 nm, depending on the polarisation, it reflects 70% across c and 78% along c, a contrast of 8 points.", "The absorption of a small sphere of it in water has no strong, clear peak between 0.5 and 5 eV, but rises to 134 μm² per μm³ by 5 eV. The sphere's plasmon needs ε₁ near −3.5 and a small ε₂.", "The remaining notes are on the crystal's structure and ground state.", "The crystal's relaxation moved far from the starting structure."]}, "run_times": {"this_property": ["r²SCAN single point with independent-particle optics (5 atoms, 800 k-points, 74 bands, k·p interpolation between the k-points): 54 s on 4 vCPUs (AMD EPYC)."]}}